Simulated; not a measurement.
{"formula": "ZnMnTe2", "space_group": "R3m", "property": "Bader charges", "method": {"name": "r²SCAN+rVV10, with Bader's analysis of the density", "program": "our DFT code", "known_error": "In our tests on over 100 crystals, our DFT code's and VASP's mean charges of an element differed by 0.01 e in the median, and by about 0.3 e at most, in perchlorates, where our DFT code's match a calculation with all the electrons."}, "notes": ["Sites are numbered by element in the order of the structure's list, and are given only where an element's atoms differ by 0.05 e or more.", "A Bader charge is not an oxidation state: in a salt it's usually smaller, and in an alloy it also counts how the atoms share the space.", "Our own script averages the atoms' charges, and gives any maximum of the density on a bond between two like atoms of a non-metal or metalloid to those atoms.", "The values leave out spin–orbit coupling.", "The remaining notes are on the crystal's structure and ground state.", "A non-collinear magnetic order, of which none was calculated, may be lower.", "Without a U, the gap in r²SCAN+rVV10 of a compound with moments on an open d shell can be several times too narrow.", "With spin–orbit coupling a gap in r²SCAN+rVV10 is usually too narrow, so it needn't be nearer the real one than the gap without.", "r²SCAN+rVV10 can choose the wrong magnetic order, or give one to a crystal that really has none."], "caution": "The crystal's structure or ground state is in some doubt; see the notes after the results.", "structure": {"cell": {"a": 4.35, "c": 21.595}, "sites": [["Zn", "3a", 0, 0, 0], ["Mn", "3a", 0, 0, 0.499], ["Te", "3a", 0, 0, 0.3731], ["Te", "3a", 0, 0, 0.8777]], "relaxed_in": "r²SCAN+rVV10", "starting_structure": "a calculated one from the Alexandria database"}, "values": {"mean_charges_e": {"Zn": 0.61, "Mn": 0.96, "Te": -0.78}, "charges_of_unlike_sites_e": {"Te1": -0.69, "Te2": -0.87}, "mean_basin_volumes_Å3": {"Zn": 17.1, "Mn": 16.9, "Te": 42.0}}, "ground_state": {"method": "r²SCAN+rVV10", "program": "our DFT code", "energy_above_hull_meV_per_atom": 26, "magnetic_order": "antiferromagnetic"}, "notes_on_the_results": {"notes": ["The remaining notes are on the crystal's structure and ground state.", "In its magnetic order, a distortion strains the crystal by up to 0.4%, which is averaged out in the structure that is given."]}, "run_times": {"this_property": ["Our DFT code, r²SCAN+rVV10 single point with Bader charges (8 atoms, 160 k-points, spin-polarised): 24 s on 16 vCPUs (AMD EPYC)."]}}